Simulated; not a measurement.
{"formula": "CaSn2Te3", "space_group": "Immm", "property": "dielectric response", "method": {"name": "r²SCAN perturbation theory for the field, and r²SCAN+rVV10 finite displacements for the vibrations, at 0 K", "program": "dft", "known_error": "In our tests against measurements, in r²SCAN, electronic permittivities of main-group and closed-shell compounds were typically 4% too high (65 crystals)."}, "notes": ["In our tests on crystals that have gaps under 1.5 eV and no Pb or Bi, the electronic permittivity was up to 40% off.", "The indices and the reflectance, at normal incidence, hold well below the gap and above the vibrations, and the polarisability is by Clausius and Mossotti's relation. A single permittivity is a mean over directions, and the single index and the reflectance follow from the mean electronic permittivity. The principal indices are listed lowest first, and the birefringence is their spread.", "Tensors have x along a and y in the plane of a and b, and a Born tensor is that of the atom at its site's listed position, with a row for each direction of the field. An element's sites are numbered in the structure's order.", "The listed frequencies are harmonic, at Γ and transverse, with each degenerate set given once. Stability away from Γ wasn't calculated.", "The values leave out spin–orbit coupling.", "The remaining notes are on the crystal's structure and ground state.", "Without spin–orbit coupling, a narrow gap in r²SCAN+rVV10 of a compound of Sb, Te, Hg or Tl can be too wide as well as too narrow.", "With spin–orbit coupling a gap in r²SCAN+rVV10 is usually too narrow, so it needn't be nearer the real one than the gap without."], "caution": "Some of these results are doubtful; see the notes after them.", "values": {"static_permittivity": null, "electronic_permittivity": 21.2, "ionic_permittivity": null, "refractive_index": 4.6, "principal_refractive_indices": [4.002, 4.348, 5.348], "birefringence": 1.346, "reflectance_below_the_gap": 0.413, "electronic_polarisability_Å3_per_formula_unit": 40.0, "static_permittivity_tensor": null, "electronic_permittivity_tensor": [[18.9, 0, 0], [0, 28.6, 0], [0, 0, 16.0]], "born_charges_e": [{"site": "Ca", "mean": 2.35, "tensor": [[2.33, 0, 0], [0, 1.51, 0], [0, 0, 3.2]]}, {"site": "Sn", "mean": 5.84, "tensor": [[5.84, 0, 0], [0, 7.07, 0], [0, 0, 4.6]]}, {"site": "Te1", "mean": -4.02, "tensor": [[-5.46, 0, 0], [0, -2.08, 0], [0, 0, -4.51]]}, {"site": "Te2", "mean": -5.0, "tensor": [[-4.27, 0, 0], [0, -6.78, 0], [0, 0, -3.95]]}], "infrared_active_frequencies_cm-1": [23, 42, 61, 79, 87, 95, 155, 172, 175], "permittivity_that_each_adds": null, "other_optical_frequencies_cm-1": [50, 61, 64, 92, 92, 111], "highest_polar_longitudinal_frequency_cm-1": 189}, "structure": {"cell": {"a": 4.492, "b": 6.334, "c": 13.536}, "sites": [["Ca", "2a", 0, 0, 0], ["Sn", "4i", 0, 0, 0.3339], ["Te", "2d", 0.5, 0, 0.5], ["Te", "4j", 0.5, 0, 0.1668]], "relaxed_in": "r²SCAN+rVV10", "starting_structure": "a calculated one from the Alexandria database"}, "ground_state": {"method": "r²SCAN+rVV10", "program": "dft", "energy_above_hull_meV_per_atom": 28, "magnetic_order": "none"}, "notes_on_the_results": {"notes": ["The least direct gap is only 0.76 eV in r²SCAN+rVV10, whose gaps are usually too narrow, so the electronic permittivity and the figures that grow with it may be too large. In our tests r²SCAN's ε∞ was 7% above measurement in GaAs, but 29% in Cu₂O, whose band edge has d states.", "The static permittivity is too unsure to count as a result. It rests on a polar vibration so soft, at 23 cm⁻¹, that a small error in the forces would change it by more than a fifth. As calculated, the static permittivity would be 154 along a, 755 along b and 50.0 along c, with a mean of 320. The polar vibrations' mean frequency, weighted by what each adds and taken over inverse squares, is only roughly 25 cm⁻¹.", "The lowest optical vibration's kinetic energy is 60% Sn and 38% Te, and the highest one's 77% Ca and 23% Te.", "The structure's symmetry forbids piezoelectricity."]}, "run_times": {"this_property": ["r²SCAN+rVV10 finite-difference Γ-point phonons with their ground state, 2 runs (6 atoms): 45 s (192 k-points) and 2.4 min (960 k-points) on 16 vCPUs (AMD EPYC).", "r²SCAN DFPT permittivity and Born charges with their ground state (6 atoms, 192 k-points, 768-point k-mesh for the density and further k-points of its own for the field's response): 62 s on 16 vCPUs (AMD EPYC).", "Together these used 67 vCPU-minutes."]}}